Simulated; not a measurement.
{"formula": "BiMg2ScO6", "space_group": "R3", "property": "effective masses", "method": {"name": "r²SCAN without spin–orbit coupling or phonons, as the bare bands' conductivity masses, averaged over each edge's carriers at 300 K", "program": "The DFT code and BoltzTraP2 26.3.1", "known_error": "We have no test on bands as narrow as its holes', whose masses depend strongly on the functional, and whose real carriers often hop as small polarons, while in our tests the electrons' masses of 12 semiconductors were 8% off HSE06's."}, "notes": ["A carrier's mass is the harmonic mean over directions.", "The distance to the next band is the least at one k-point, among the states within 0.1 eV of the edge.", "Spin–orbit coupling on its heavy atoms can change the masses markedly.", "Coordinates of k are in the reciprocal axes of the conventional cell.", "The remaining notes are on the crystal's structure and ground state.", "The gap in r²SCAN is typically 20 to 30% too narrow, by our tests."], "structure": {"cell": {"a": 5.294, "c": 14.24}, "sites": [["Bi", "3a", 0, 0, 0], ["Mg", "3a", 0, 0, 0.2075], ["Mg", "3a", 0, 0, 0.7069], ["Sc", "3a", 0, 0, 0.4955], ["O", "9b", 0.034, 0.6692, 0.7683], ["O", "9b", 0.0336, 0.3659, 0.2687]], "relaxed_in": "r²SCAN", "starting_structure": "a calculated one from the Alexandria database"}, "values": {"electron_mass_mₑ": 0.65, "electron_masses_by_direction_mₑ": {"in the ab plane": 0.62, "along c": 0.73}, "electron_density_of_states_mass_mₑ": 0.61, "effective_density_of_conduction_states_at_300_K_per_cm3": 1.2e+19, "conduction_bottom_at": "Γ", "distance_to_the_next_conduction_band_eV": 3.4, "hole_mass_mₑ": 4.5, "hole_masses_by_direction_mₑ": {"in the ab plane": 5.3, "along c": 3.5}, "hole_density_of_states_mass_mₑ": 14, "effective_density_of_valence_states_at_300_K_per_cm3": 1.3e+21, "valence_top_at": "near k = (0.12, 0.22, 0.05)", "distance_to_the_next_valence_band_eV": 0.0}, "ground_state": {"method": "r²SCAN", "program": "dft", "energy_above_hull_meV_per_atom": 5, "magnetic_order": "none"}, "run_times": {"this_property": ["r²SCAN single point with band energies, 2 runs (10 atoms, 98 k-points): 9 s (bands at 1 k-point) and 13 s (bands at 78 k-points) on 4 vCPUs (AMD EPYC).", "r²SCAN single point with band energies, 4 runs (10 atoms, 98 k-points): from 12 s (bands at 292 k-points) to 13 s (bands at 270 k-points) on 16 vCPUs (AMD EPYC), summing to 49 s.", "BoltzTraP2, band interpolation and Boltzmann transport (10 atoms, 6 bands, 600 irreducible k-points): 9 s on 4 vCPUs (AMD EPYC).", "Together these used 15 vCPU-minutes."]}}